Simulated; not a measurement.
{"formula": "PbCo2(HPO3)3", "space_group": "Cm", "property": "band gap and magnetic moments under pressure", "method": {"name": "r²SCAN+U (U = 2.3 eV on Co), from cells of slightly less and more volume with the shape and atoms relaxed, at 0 K", "program": "dft", "known_error": "In our tests of r²SCAN on nine mostly stiff crystals without moments, the gap's dE/d ln V was on average 1.0 eV from the measured one and its dE/dP 7 meV per GPa, though a soft crystal's error per GPa can be many times that, and those tests say nothing of a magnet's slopes."}, "notes": ["The slopes leave out spin–orbit coupling, which can change them.", "The remaining notes are on the crystal's structure and ground state.", "In our tests on oxides, the gap in r²SCAN with a U missed measured ones by 0.5 eV on average, and was about as often too wide as too narrow.", "r²SCAN+U can choose the wrong magnetic order, or give one to a crystal that really has none.", "With a U, an order of the d orbitals can distort a crystal far more than it really does."], "caution": "Some of these results are doubtful; see the notes after them.", "values": {"gap_slope_with_pressure_meV_per_GPa": 9.2, "gap_slope_with_log_volume_eV": -0.64, "least_direct_gap_slope_with_log_volume_eV": -0.57, "log_moment_slope_with_log_volume": 0.01, "hydrostatic_bulk_modulus_GPa": 69.1}, "structure": {"cell": {"a": 9.234, "b": 5.329, "c": 9.027, "beta": 110.12}, "sites": [["Pb", "2a", 0, 0, 0], ["Co", "2a", 0.1275, 0, 0.3847], ["Co", "2a", 0.2406, 0, 0.7239], ["H", "2a", 0.4787, 0, 0.436], ["H", "2a", 0.5508, 0, 0.6505], ["H", "2a", 0.7778, 0, 0.3373], ["P", "2a", 0.4241, 0, 0.2713], ["P", "2a", 0.6064, 0, 0.8148], ["P", "2a", 0.8325, 0, 0.5021], ["O", "2a", 0.0087, 0, 0.5531], ["O", "2a", 0.2484, 0, 0.2227], ["O", "2a", 0.4686, 0, 0.8719], ["O", "4b", 0.205, 0.2645, 0.8712], ["O", "4b", 0.2681, 0.2604, 0.5511], ["O", "4b", 0.4892, 0.2399, 0.2245]], "relaxed_in": "r²SCAN+U (U = 2.3 eV on Co)", "starting_structure": "a measured one from the Crystallography Open Database"}, "ground_state": {"method": "r²SCAN+U", "program": "dft", "energy_above_hull_meV_per_atom": 14, "band_gap_eV": 3.53, "band_gap_with_spin_orbit_eV": 3.5, "magnetic_order": "antiferromagnetic"}, "notes_on_the_results": {"notes": ["With 2% less and more volume (steps of 0.02 in ln V), and the shape and atoms relaxed, in the same magnetic order, the pressure changes by +1.44 and −1.33 GPa, which is a bulk modulus of 69.1 GPa. Each 1% of volume changes a by 0.14%, b by 0.14% and c by 0.67%, and the angles too.", "The r²SCAN+U gap changes by +10 meV when squeezed and by −15 meV when stretched, so dE/d ln V is −0.64 eV and dE/dP is 9.2 meV per GPa.", "The least direct gap changes by +8 meV when squeezed and by −15 meV when stretched, so its dE/d ln V is −0.57 eV and its dE/dP is 8.3 meV per GPa. The two sides differ, so that slope is rough.", "The integral of the spin density's size, which is 0.33 μB per atom, changes by −0.01% when squeezed and by +0.01% when stretched, so d ln m/d ln V is 0.01.", "A slope of under 1 eV in the volume is within the method's error, so even its sign is unsure.", "The remaining notes are on the crystal's structure and ground state.", "The crystal's structure is within 0.1 Å of space group R3m.", "The crystal's relaxation began in space group R3m with 18 atoms in the primitive cell, and didn't keep that symmetry.", "The lowest calculated mixture of competing phases rests on the fitted energy of Co, with which that metal's compounds are usually off by 0.1 eV for each of its atoms, and seldom by over 0.3. Alloys and other metal-rich compounds of Co are left out in r²SCAN+U, and one of them might lower the mixture."]}, "run_times": {"this_property": ["r²SCAN+U relaxation in a fixed cell, 7 runs (36 atoms, 96 k-points, spin-polarised): from 79 s (2 steps) to 4.9 min (7 steps) on 16 vCPUs, summing to 18 min.", "r²SCAN+U single point with band energies, 3 runs (36 atoms, 96 k-points, spin-polarised): from 55 s (bands at 20 k-points) to 80 s (bands at 38 k-points) on 16 vCPUs (AMD EPYC), summing to 3.3 min.", "Together these used 5.6 vCPU-hours."]}}